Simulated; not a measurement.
{"subject": "Diffusion of one V adatom on Al(100)", "series": ["Adatoms on Al(100), in which the adatom changes", "V adatoms on metals' fcc (100) faces, in which the substrate's metal changes"], "substrate": "The cell has Al₈₀ and one adatom, in 11.28 × 11.28 Å at 90°, and is 23.5 Å high. It was cut from the fcc crystal (a = 3.990 Å in r²SCAN+rVV10), with close-packed rows along x, and its lowest 32 atoms are held. The clean slab was relaxed in each semilocal method, also from one random shake, which found nothing lower by over 0.02 eV. No other reconstruction was tried, whatever the real face does.", "method": {"r²SCAN+rVV10": "Plane-wave PAW in the DFT code, with a cutoff of 450 eV (the middle of a smooth one), 3 × 3 k-points centred on Γ, Gaussian smearing of 0.15 eV extrapolated to zero, and a dipole correction. Spin is collinear, with a free moment. Each site and saddle is converged to 0.03 eV/Å on DFT's own forces, and each saddle's DFT curvature along its path is negative or nearly zero, unless a doubt says otherwise. Forces had an SCF tolerance of 1e-6 eV an atom, which is looser than the default. Each energy had the default, and the program's search for lower electronic states.", "PBEsol": "Converged in the same way at its own lattice constant (+0.6%), with a cutoff of 420 eV. Its points began at r²SCAN+rVV10's, and it had no search of its own for other sites or paths.", "RPBE": "Converged in the same way at its own lattice constant (+1.9%), with a cutoff of 420 eV. Its points began at r²SCAN+rVV10's, and it had no search of its own for other sites or paths.", "search": "The learned potential PET-OMat-S v1.0.0, corrected to this case's 16 r²SCAN+rVV10 points, proposed the structures. From 4 unlike places it found 1 site and traced 1 path between sites, and 2 exchanges with one surface atom, of which DFT followed the lowest if it came within about 0.6 eV of the hops. Every energy here is DFT's, but which sites a saddle joins, and the stability of each point in other directions, rest on that corrected potential.", "left_out": "The energies have no zero-point or thermal part, and no spin–orbit coupling. The cell is neutral, and the surface has no defects but those named."}, "known_errors": ["Against 87 measured barriers on flat faces, mostly of metals, r²SCAN+rVV10's median error is 26% (0.08 eV), more often too high than too low, which misses our mark of 20%. Between cases that share an adatom or a substrate and differ by over 0.1 eV, it has the right order in 169 of 186 pairs, with a mean error of 47% of the mean difference. The measurements have errors too, and those of different laboratories sometimes differ severalfold. On the 67 that all three have, the median errors are 25% in r²SCAN+rVV10, 26% in PBEsol and 19% in RPBE.", "Against 26 measured adsorption energies of metal atoms, nearly all on metals, r²SCAN+rVV10's median error is 26% (0.53 eV; always guessing the measured median gives 15%), and it binds too strongly in 21. That misses our mark of 10%.", "A harder search from other starts, begun on another potential, was made for 24 random cases of this sort. It changed none of 31 barriers by over 0.03 eV, and 2 more had a value in only one of the searches. Rearranged structures are only met by chance, and it met one over 0.1 eV below the usual search's lowest in 1 of those cases. In one its lowest site was 1.6 eV (20%) higher.", "In 15 random cases on flat metals, two more layers with a finer k-mesh and more vacuum changed barriers by a mean of 0.01 eV (2% of their mean size) and at most 0.03 eV, and adsorption energies by a mean of 0.04 eV (1% or less of their mean size) and at most 0.14 eV. In 1 case the larger cell gave no barrier. In one more the two cells' lowest sites were unlike structures, 2.8 eV apart.", "In 11 random cases on flat metals, a wider cell changed barriers by a mean of 0.01 eV (3% of their mean size) and at most 0.07 eV, and adsorption energies by a mean of 0.04 eV (1% of their mean size) and at most 0.11 eV. In one more the two cells' lowest sites were unlike structures, 1.1 eV apart."], "meanings": "An adsorption energy is from the clean slab and the free atom, and is negative where the atom binds. A barrier for hopping is the highest saddle on the lowest route that was found from the adatom's lowest site to a copy of it, less that site's energy. A structure counts as rearranged, and not as a site, if an atom of the slab has left its place, or if the adatom lies over 2 Å below where it would touch the slab from above (by covalent radii). In an exchange the adatom takes a surface atom's place, and that atom becomes the adatom. Its barrier also counts from the lowest site.", "energies_eV": {"barrier for hopping, in the easiest direction": {"r²SCAN+rVV10": 0.848, "PBEsol": 0.863, "RPBE": 0.798}, "barrier for exchange with a surface atom": {"r²SCAN+rVV10": 0.46, "PBEsol": 0.156, "RPBE": 0.199}, "adsorption energy": {"r²SCAN+rVV10": -3.402, "PBEsol": -3.942, "RPBE": -3.315}}, "agreement_between_methods": ["The barrier for hopping spans 0.065 eV among these 3 methods, or 8% of their mean size.", "The adsorption energy spans 0.627 eV among these 3 methods, or 18% of their mean size.", "Of the easiest hop and exchange, exchange is lower in r²SCAN+rVV10, PBEsol and RPBE.", "They agree on the sign of each energy that more than one of them gives."], "rates_per_second": {"about": "At 25, 100, 250 and 400 °C, for crossing one copy of that saddle from the site that its barrier counts from, by transition-state theory with no tunnelling or recrossing. Every method takes r²SCAN+rVV10's prefactors, which treat the adatom alone, on a held slab, as a quantum harmonic oscillator. The prefactors haven't been checked against measurements, and an error of 0.1 eV in a barrier changes a rate 49-fold at 25 °C and 5.6-fold at 400 °C.", "hopping, in the easiest direction": {"prefactor": "4.7e12, 4.6e12, 4.6e12, 4.6e12 (from vibrations of 4.4, 4.4 and 5.3 THz at the site, and 4.2 and 5.4 THz across the saddle)", "r²SCAN+rVV10": "2.2e-2, 1.6e1, 3.1e4, 2.0e6", "PBEsol": "1.2e-2, 1.0e1, 2.2e4, 1.6e6", "RPBE": "1.5e-1, 7.7e1, 9.4e4, 4.8e6", "fastest_over_slowest": "13, 7.5, 4.2, 3.1"}, "exchange with a surface atom": {"prefactor": "4.7e12, 4.6e12, 4.6e12, 4.6e12 (assumed to be that for hopping in the easiest direction, so these rates may be tenfold off or more)", "note": "The barrier is under 3 kT from 400 °C in PBEsol. The motion is then no longer by separate hops, and the rate is only a scale.", "r²SCAN+rVV10": "7.8e4, 2.8e6, 1.7e8, 1.6e9", "PBEsol": "1.1e10, 3.6e10, 1.4e11, 3.1e11", "RPBE": "2.0e9, 9.5e9, 5.5e10, 1.5e11", "fastest_over_slowest": "1.4e5, 1.3e4, 8.5e2, 1.9e2"}}, "routes_in_r²SCAN+rVV10": {"barrier for hopping, in the easiest direction": "Routes of this height span the whole plane. On the corrected potential one of them has 1 move, of 2.8 Å, and advances by (0.0, -2.8) Å.", "barrier for exchange with a surface atom": "On the corrected potential the Al atom that is pushed out ends 4.0 Å from where the adatom was."}, "sites_and_saddles_in_r²SCAN+rVV10": {"lowest site": {"place": "a fourfold hollow", "nearest_neighbours_A": "4 Al at 2.65", "height_over_the_clean_slab's_outermost_atom_A": 1.64, "most_displaced_atom_of_the_slab": "Al, by 0.07 Å", "adatom's_Hirshfeld_moment_muB": 3.25, "cell's_moment_muB": 3.2, "change_in_the_work_function_eV": -0.56, "atoms_around_the_adatom_A": "V 0.00 0.00 0.00; Al 1.46 -1.46 -1.65; Al 1.46 1.46 -1.65; Al -1.46 -1.46 -1.65; Al -1.46 1.46 -1.65; Al 0.00 0.00 -3.66"}, "saddle of the hop": {"energy_over_the_lowest_site_eV": 0.848, "place": "a bridge", "nearest_neighbours_A": "2 Al at 2.52", "height_over_the_clean_slab's_outermost_atom_A": 1.76, "most_displaced_atom_of_the_slab": "Al, by 0.27 Å", "adatom's_Hirshfeld_moment_muB": 3.51, "cell's_moment_muB": 3.5, "change_in_the_work_function_eV": -0.57, "adatom's_rough_share_of_the_motion_along_the_path": 0.92, "atoms_around_the_adatom_A": "V 0.00 0.00 0.00; Al 1.60 0.00 -1.95; Al -1.60 0.00 -1.95; Al 1.39 2.77 -1.68; Al 1.39 -2.77 -1.68; Al -1.40 2.77 -1.68; Al -1.40 -2.77 -1.68; Al 0.00 1.43 -3.82; Al 0.00 -1.43 -3.82"}, "saddle of the exchange": {"energy_over_the_lowest_site_eV": 0.46, "nearest_neighbours_A": "2 Al at 2.53, 1 Al at 2.58, 1 Al at 2.69, 1 Al at 2.85", "height_over_the_clean_slab's_outermost_atom_A": 0.94, "most_displaced_atom_of_the_slab": "Al, by 1.13 Å, with its neighbours 2 Al at 2.54, 1 V at 2.58, 1 Al at 2.74 Å", "adatom's_Hirshfeld_moment_muB": 3.0, "cell's_moment_muB": 3.23, "change_in_the_work_function_eV": -0.22, "adatom's_rough_share_of_the_motion_along_the_path": 0.45, "atoms_around_the_adatom_A": "V 0.00 0.00 0.00; Al -1.20 2.00 -0.97; Al 2.00 -1.20 -0.97; Al -1.79 -1.79 -0.49; Al 1.80 1.80 -0.88; Al 0.33 0.33 -2.81; Al -2.49 0.33 -2.88; Al 0.33 -2.49 -2.89"}, "end of the exchange": {"nearest_neighbours_A": "1 Al at 2.66, 2 Al at 2.73, 2 Al at 2.75, 2 Al at 2.79, 2 Al at 2.89", "height_over_the_clean_slab's_outermost_atom_A": -0.12, "most_displaced_atom_of_the_slab": "Al, by 2.53 Å, with its neighbours 2 Al at 2.61, 1 Al at 2.62, 1 V at 2.66 Å", "place": "in the place of the atom that it pushed out", "adatom's_Hirshfeld_moment_muB": 2.49, "cell's_moment_muB": 2.38, "change_in_the_work_function_eV": -0.04, "atoms_around_the_adatom_A": "V 0.00 0.00 0.00; Al -1.47 -1.47 1.66; Al 1.37 1.37 -1.93; Al -1.46 -1.45 -1.80; Al 1.36 -1.44 -1.91; Al -1.44 1.36 -1.91; Al 2.79 -0.06 0.10; Al -0.06 2.79 0.10; Al 0.05 -2.89 0.09; Al -2.89 0.05 0.09; Al 2.76 2.76 0.12; Al -0.05 -0.05 -3.95; Al 2.80 -2.89 0.11; Al -2.89 2.80 0.11"}}, "clean_surface": {"work_function_eV": {"r²SCAN+rVV10": 4.42, "PBEsol": 4.35, "RPBE": 4.24}}, "free_atom": {"moment_muB": {"r²SCAN+rVV10": 5.0, "PBEsol": 5.0, "RPBE": 5.0}, "has_fractional_occupations_in": ["PBEsol"], "note": "Each is that method's lowest state, while the real atom has 3 unpaired electrons (by ASE's table)."}, "run_times": ["r²SCAN+rVV10 relaxation of a bulk metal in the DFT code (1 atoms): 7 s on 8 vCPUs (AMD EPYC).", "r²SCAN+rVV10 relaxation of a clean slab (80 atoms): 103 s on 16 vCPUs (AMD EPYC).", "search for sites and paths on the learned potential PET-OMat-S v1.0.0 (81 atoms): 104 s on 8 vCPUs (AMD EPYC).", "r²SCAN+rVV10 single points that steer the search in the DFT code, 3 runs (81 atoms): 13 to 26 s each on one H100.", "search for sites and paths on the learned potential PET-OMat-S v1.0.0, corrected to the DFT points so far, 2 runs (81 atoms): 115 to 138 s each on 8 vCPUs (AMD EPYC, Intel Xeon).", "r²SCAN+rVV10 points that settle a minimum, and its search for lower states, in the DFT code, 2 runs (81 atoms): 27 to 31 s each on one H100.", "r²SCAN+rVV10 points that settle a saddle, and its search for lower states, in the DFT code, 2 runs (81 atoms): 33 s each on one H100.", "r²SCAN+rVV10 single point of a clean slab, with the search for lower states, in the DFT code (80 atoms): 111 s on 16 vCPUs (AMD EPYC).", "r²SCAN+rVV10 states of a free atom in the DFT code (1 atoms): 68 s on 8 vCPUs (AMD EPYC).", "r²SCAN+rVV10 single points for the adatom's vibrations in the DFT code, 2 runs (81 atoms): 25 s each on one H100.", "PBEsol relaxation of a bulk metal in the DFT code (1 atoms): 5 s on 8 vCPUs (AMD EPYC).", "PBEsol relaxation of a clean slab, 2 runs (80 atoms): 9 to 56 s each on 16 vCPUs (AMD EPYC).", "PBEsol single point of a clean slab, with the search for lower states, in the DFT code (80 atoms): 77 s on 16 vCPUs (AMD EPYC).", "PBEsol states of a free atom in the DFT code (1 atoms): 22 s on 8 vCPUs (AMD EPYC).", "PBEsol points that settle a minimum, and its search for lower states, in the DFT code (81 atoms): 34 s on one H100.", "PBEsol points that settle a saddle, and its search for lower states, in the DFT code, 2 runs (81 atoms): 26 to 31 s each on one H100.", "RPBE relaxation of a bulk metal in the DFT code (1 atoms): 6 s on 8 vCPUs (AMD EPYC).", "RPBE relaxation of a clean slab, 2 runs (80 atoms): 12 to 65 s each on 16 vCPUs (AMD EPYC).", "RPBE single point of a clean slab, with the search for lower states, in the DFT code (80 atoms): 87 s on 16 vCPUs (AMD EPYC).", "RPBE states of a free atom in the DFT code (1 atoms): 31 s on 8 vCPUs (AMD EPYC).", "RPBE points that settle a minimum, and its search for lower states, in the DFT code (81 atoms): 35 s on one H100.", "RPBE points that settle a saddle, and its search for lower states, in the DFT code, 2 runs (81 atoms): 27 to 50 s each on one H100."]}